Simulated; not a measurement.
{"series": "Core levels after adsorption of SO2 on bare silicides and aluminides", "what_changes": "the compound", "about": "These values are gathered from the members' own records, and the series may have further members that aren't given here. A pair of members is compared in the methods that have both. The methods disagree on it if two put it in opposite orders, each by more than any stated margin, and it's otherwise too close to tell if one is within that margin. Signs are counted likewise. A percentage is null where the mean size is within the margin. Agreement between methods doesn't show that they're right.", "quantities": [{"quantity": "S 2p3/2 binding energy from the Fermi level, in eV", "methods_and_checks": ["Plane-wave PAW DFT in VASP 6.6.1, as the difference of total energies with and without a core hole, corrected on a surface for the hole's periodic images. Each functional takes the same structure, which r²SCAN+rVV10 in our DFT code relaxed, mostly from a learned potential's proposal. Each element's binding energies are tied to one measured line, so the functionals' agreement on their size shows little, and it's their changes between members that test them. The runs have a frozen core, and on our test molecules r²SCAN's 2p shifts of Al, Si, P and S were on average 6 to 7% larger than all-electron PySCF's, by up to 0.6 eV, and some metals' were off by as large a share or more. A small shift whose initial- and final-state parts nearly cancel can be off by a larger one. A member with unlike atoms of an element gives the sort that its note names. Unless the quantity names an element, that atom can be of another element from one member to the next, as the one that binds comes first. Outside metals each face has its own zero, its vacuum level, so a change of binding energy between faces includes that of their potentials, and spectra wouldn't show it as it stands. Members can differ in their site and coverage, and their own records have the known errors."], "members": [{"member": "bare C54-TiSi₂(001)", "note": "2p3/2 of S in SO2, bonded to 2 O, and to Si of the surface; its sort is unchecked against measurements", "r²SCAN": 165.2, "RPBE": 165.05, "PBEsol": 165.06}, {"member": "bare CoSi₂(111), ending in a Si–Co–Si trilayer", "note": "2p3/2 of S in SO2, bonded to 2 O, and to Co of the surface; its sort is unchecked against measurements", "r²SCAN": 164.94, "RPBE": 164.86, "PBEsol": 164.89}, {"member": "bare NiSi(010), in the setting Pnma, whose b is the shortest axis", "note": "2p3/2 of S in SO2, bonded to 2 O, and to Ni of the surface; its sort is unchecked against measurements", "r²SCAN": 164.78, "RPBE": 164.68, "PBEsol": 164.71}, {"member": "bare NiAl(110)", "note": "2p3/2 of S in SO2, bonded to 2 O, and to Ni of the surface; its sort is unchecked against measurements", "r²SCAN": 164.52, "RPBE": 164.47, "PBEsol": 164.5}, {"member": "bare RuAl(110)", "note": "2p3/2 of S in SO2, bonded to 2 O, and to 2 Ru of the surface; its sort is unchecked against measurements", "r²SCAN": 164.95, "RPBE": 164.9, "PBEsol": 164.9}], "agreement": {"margin": 0.1, "all methods": {"on_each_member's_sign": {"agree": 5, "disagree": 0}, "on_each_pair's_order": {"agree": 9, "disagree": 0, "too_close_to_tell": 1}}, "RPBE against r²SCAN": {"on_each_member's_sign": {"agree": 5, "disagree": 0}, "on_each_pair's_order": {"agree": 9, "disagree": 0, "too_close_to_tell": 1}, "mean_difference": -0.086, "mean_absolute_difference_as_percent_of_the_mean_size": 0.1, "mean_absolute_difference_in_changes_between_members_as_percent_of_their_mean_size": 16.3}, "PBEsol against r²SCAN": {"on_each_member's_sign": {"agree": 5, "disagree": 0}, "on_each_pair's_order": {"agree": 9, "disagree": 0, "too_close_to_tell": 1}, "mean_difference": -0.066, "mean_absolute_difference_as_percent_of_the_mean_size": 0.0, "mean_absolute_difference_in_changes_between_members_as_percent_of_their_mean_size": 17.0}}}, {"quantity": "shift from free SO2's S bonded to 2 O, in eV", "methods_and_checks": ["Plane-wave PAW DFT in VASP 6.6.1, as the difference of total energies with and without a core hole, corrected on a surface for the hole's periodic images. Each functional takes the same structure, which r²SCAN+rVV10 in our DFT code relaxed, mostly from a learned potential's proposal. Each element's binding energies are tied to one measured line, so the functionals' agreement on their size shows little, and it's their changes between members that test them. The runs have a frozen core, and on our test molecules r²SCAN's 2p shifts of Al, Si, P and S were on average 6 to 7% larger than all-electron PySCF's, by up to 0.6 eV, and some metals' were off by as large a share or more. A small shift whose initial- and final-state parts nearly cancel can be off by a larger one. A member with unlike atoms of an element gives the sort that its note names. Unless the quantity names an element, that atom can be of another element from one member to the next, as the one that binds comes first. Outside metals each face has its own zero, its vacuum level, so a change of binding energy between faces includes that of their potentials, and spectra wouldn't show it as it stands. Members can differ in their site and coverage, and their own records have the known errors."], "members": [{"member": "bare C54-TiSi₂(001)", "note": "2p3/2 of S in SO2, bonded to 2 O, and to Si of the surface; counted from free SO2's S bonded to 2 O; its sort is unchecked against measurements", "r²SCAN": -5.79, "RPBE": -5.73, "PBEsol": -5.63}, {"member": "bare CoSi₂(111), ending in a Si–Co–Si trilayer", "note": "2p3/2 of S in SO2, bonded to 2 O, and to Co of the surface; counted from free SO2's S bonded to 2 O; its sort is unchecked against measurements", "r²SCAN": -4.51, "RPBE": -4.52, "PBEsol": -4.44}, {"member": "bare NiSi(010), in the setting Pnma, whose b is the shortest axis", "note": "2p3/2 of S in SO2, bonded to 2 O, and to Ni of the surface; counted from free SO2's S bonded to 2 O; its sort is unchecked against measurements", "r²SCAN": -5.25, "RPBE": -5.23, "PBEsol": -5.09}, {"member": "bare NiAl(110)", "note": "2p3/2 of S in SO2, bonded to 2 O, and to Ni of the surface; counted from free SO2's S bonded to 2 O; its sort is unchecked against measurements", "r²SCAN": -5.4, "RPBE": -5.36, "PBEsol": -5.22}, {"member": "bare RuAl(110)", "note": "2p3/2 of S in SO2, bonded to 2 O, and to 2 Ru of the surface; counted from free SO2's S bonded to 2 O; its sort is unchecked against measurements", "r²SCAN": -5.06, "RPBE": -4.96, "PBEsol": -4.83}], "agreement": {"margin": 0.1, "all methods": {"on_each_member's_sign": {"agree": 5, "disagree": 0}, "on_each_pair's_order": {"agree": 10, "disagree": 0}}, "RPBE against r²SCAN": {"on_each_member's_sign": {"agree": 5, "disagree": 0}, "on_each_pair's_order": {"agree": 10, "disagree": 0}, "mean_difference": 0.042, "mean_absolute_difference_as_percent_of_the_mean_size": 0.9, "mean_absolute_difference_in_changes_between_members_as_percent_of_their_mean_size": 9.0}, "PBEsol against r²SCAN": {"on_each_member's_sign": {"agree": 5, "disagree": 0}, "on_each_pair's_order": {"agree": 10, "disagree": 0}, "mean_difference": 0.16, "mean_absolute_difference_as_percent_of_the_mean_size": 3.1, "mean_absolute_difference_in_changes_between_members_as_percent_of_their_mean_size": 11.7}}}, {"quantity": "O 1s binding energy from the Fermi level, in eV", "methods_and_checks": ["Plane-wave PAW DFT in VASP 6.6.1, as the difference of total energies with and without a core hole, corrected on a surface for the hole's periodic images. Each functional takes the same structure, which r²SCAN+rVV10 in our DFT code relaxed, mostly from a learned potential's proposal. Each element's binding energies are tied to one measured line, so the functionals' agreement on their size shows little, and it's their changes between members that test them. The runs have a frozen core, and on our test molecules r²SCAN's 2p shifts of Al, Si, P and S were on average 6 to 7% larger than all-electron PySCF's, by up to 0.6 eV, and some metals' were off by as large a share or more. A small shift whose initial- and final-state parts nearly cancel can be off by a larger one. A member with unlike atoms of an element gives the sort that its note names. Unless the quantity names an element, that atom can be of another element from one member to the next, as the one that binds comes first. Outside metals each face has its own zero, its vacuum level, so a change of binding energy between faces includes that of their potentials, and spectra wouldn't show it as it stands. Members can differ in their site and coverage, and their own records have the known errors."], "members": [{"member": "bare C54-TiSi₂(001)", "note": "1s of O in SO2, bonded to S, and to Si and Ti of the surface; its sort is unchecked against measurements", "r²SCAN": 532.04, "RPBE": 531.92, "PBEsol": 532.09}, {"member": "bare CoSi₂(111), ending in a Si–Co–Si trilayer", "note": "1s of O in SO2, bonded to S, and to Si of the surface; its sort is unchecked against measurements", "r²SCAN": 531.21, "RPBE": 531.18, "PBEsol": 531.32}, {"member": "bare NiSi(010), in the setting Pnma, whose b is the shortest axis", "note": "1s of O in SO2, bonded to S, and to Si of the surface; its sort is unchecked against measurements", "r²SCAN": 531.63, "RPBE": 531.55, "PBEsol": 531.7}, {"member": "bare NiAl(110)", "note": "1s of O in SO2, bonded to S, and to Al and Ni of the surface; its sort is unchecked against measurements", "r²SCAN": 530.91, "RPBE": 530.9, "PBEsol": 531.08}, {"member": "bare RuAl(110)", "note": "1s of O in SO2, bonded to S, and to Al of the surface; its sort is unchecked against measurements", "r²SCAN": 530.18, "RPBE": 530.2, "PBEsol": 530.35}], "agreement": {"margin": 0.1, "all methods": {"on_each_member's_sign": {"agree": 5, "disagree": 0}, "on_each_pair's_order": {"agree": 10, "disagree": 0}}, "RPBE against r²SCAN": {"on_each_member's_sign": {"agree": 5, "disagree": 0}, "on_each_pair's_order": {"agree": 10, "disagree": 0}, "mean_difference": -0.044, "mean_absolute_difference_as_percent_of_the_mean_size": 0.0, "mean_absolute_difference_in_changes_between_members_as_percent_of_their_mean_size": 7.9}, "PBEsol against r²SCAN": {"on_each_member's_sign": {"agree": 5, "disagree": 0}, "on_each_pair's_order": {"agree": 10, "disagree": 0}, "mean_difference": 0.114, "mean_absolute_difference_as_percent_of_the_mean_size": 0.0, "mean_absolute_difference_in_changes_between_members_as_percent_of_their_mean_size": 7.7}}}, {"quantity": "shift from free SO2's O bonded to S, in eV", "methods_and_checks": ["Plane-wave PAW DFT in VASP 6.6.1, as the difference of total energies with and without a core hole, corrected on a surface for the hole's periodic images. Each functional takes the same structure, which r²SCAN+rVV10 in our DFT code relaxed, mostly from a learned potential's proposal. Each element's binding energies are tied to one measured line, so the functionals' agreement on their size shows little, and it's their changes between members that test them. The runs have a frozen core, and on our test molecules r²SCAN's 2p shifts of Al, Si, P and S were on average 6 to 7% larger than all-electron PySCF's, by up to 0.6 eV, and some metals' were off by as large a share or more. A small shift whose initial- and final-state parts nearly cancel can be off by a larger one. A member with unlike atoms of an element gives the sort that its note names. Unless the quantity names an element, that atom can be of another element from one member to the next, as the one that binds comes first. Outside metals each face has its own zero, its vacuum level, so a change of binding energy between faces includes that of their potentials, and spectra wouldn't show it as it stands. Members can differ in their site and coverage, and their own records have the known errors."], "members": [{"member": "bare C54-TiSi₂(001)", "note": "1s of O in SO2, bonded to S, and to Si and Ti of the surface; counted from free SO2's O bonded to S; its sort is unchecked against measurements", "r²SCAN": -4.07, "RPBE": -4.16, "PBEsol": -4.01}, {"member": "bare CoSi₂(111), ending in a Si–Co–Si trilayer", "note": "1s of O in SO2, bonded to S, and to Si of the surface; counted from free SO2's O bonded to S; its sort is unchecked against measurements", "r²SCAN": -3.37, "RPBE": -3.5, "PBEsol": -3.41}, {"member": "bare NiSi(010), in the setting Pnma, whose b is the shortest axis", "note": "1s of O in SO2, bonded to S, and to Si of the surface; counted from free SO2's O bonded to S; its sort is unchecked against measurements", "r²SCAN": -3.52, "RPBE": -3.65, "PBEsol": -3.5}, {"member": "bare NiAl(110)", "note": "1s of O in SO2, bonded to S, and to Al and Ni of the surface; counted from free SO2's O bonded to S; its sort is unchecked against measurements", "r²SCAN": -4.13, "RPBE": -4.22, "PBEsol": -4.04}, {"member": "bare RuAl(110)", "note": "1s of O in SO2, bonded to S, and to Al of the surface; counted from free SO2's O bonded to S; its sort is unchecked against measurements", "r²SCAN": -4.94, "RPBE": -4.96, "PBEsol": -4.79}], "agreement": {"margin": 0.1, "all methods": {"on_each_member's_sign": {"agree": 5, "disagree": 0}, "on_each_pair's_order": {"agree": 8, "disagree": 0, "too_close_to_tell": 2}}, "RPBE against r²SCAN": {"on_each_member's_sign": {"agree": 5, "disagree": 0}, "on_each_pair's_order": {"agree": 9, "disagree": 0, "too_close_to_tell": 1}, "mean_difference": -0.092, "mean_absolute_difference_as_percent_of_the_mean_size": 2.3, "mean_absolute_difference_in_changes_between_members_as_percent_of_their_mean_size": 6.9}, "PBEsol against r²SCAN": {"on_each_member's_sign": {"agree": 5, "disagree": 0}, "on_each_pair's_order": {"agree": 8, "disagree": 0, "too_close_to_tell": 2}, "mean_difference": 0.056, "mean_absolute_difference_as_percent_of_the_mean_size": 1.8, "mean_absolute_difference_in_changes_between_members_as_percent_of_their_mean_size": 12.0}}}, {"quantity": "shift from the substrate's own line, of a surface atom that the species has changed, in eV", "methods_and_checks": ["Plane-wave PAW DFT in VASP 6.6.1, as the difference of total energies with and without a core hole, corrected on a surface for the hole's periodic images. Each functional takes the same structure, which r²SCAN+rVV10 in our DFT code relaxed, mostly from a learned potential's proposal. Each element's binding energies are tied to one measured line, so the functionals' agreement on their size shows little, and it's their changes between members that test them. The runs have a frozen core, and on our test molecules r²SCAN's 2p shifts of Al, Si, P and S were on average 6 to 7% larger than all-electron PySCF's, by up to 0.6 eV, and some metals' were off by as large a share or more. A small shift whose initial- and final-state parts nearly cancel can be off by a larger one. A member with unlike atoms of an element gives the sort that its note names. Unless the quantity names an element, that atom can be of another element from one member to the next, as the one that binds comes first. Outside metals each face has its own zero, its vacuum level, so a change of binding energy between faces includes that of their potentials, and spectra wouldn't show it as it stands. Members can differ in their site and coverage, and their own records have the known errors."], "members": [{"member": "bare C54-TiSi₂(001)", "note": "2p3/2 of surface Ti bonded to 8 Si, and to O of the species; its sort is unchecked against measurements", "r²SCAN": 0.55, "RPBE": 0.51, "PBEsol": 0.51}, {"member": "bare CoSi₂(111), ending in a Si–Co–Si trilayer", "note": "2p3/2 of surface Co bonded to 7 Si, and to S of the species; its sort is unchecked against measurements", "r²SCAN": 0.15, "RPBE": 0.14, "PBEsol": 0.15}, {"member": "bare NiSi(010), in the setting Pnma, whose b is the shortest axis", "note": "2p3/2 of surface Ni bonded to 4 Si, and to S of the species; its sort is unchecked against measurements", "r²SCAN": -0.57, "RPBE": -0.56, "PBEsol": -0.54}, {"member": "bare NiAl(110)", "note": "2p3/2 of surface Ni bonded to 6 Al and 3 Ni, and to S of the species; its sort is unchecked against measurements", "r²SCAN": 0.15, "RPBE": 0.14, "PBEsol": 0.13}, {"member": "bare RuAl(110)", "note": "3d5/2 of surface Ru bonded to 6 Al and 4 Ru, and to S of the species; its sort is unchecked against measurements", "r²SCAN": 0.19, "RPBE": 0.17, "PBEsol": 0.17}], "agreement": {"margin": 0.1, "all methods": {"on_each_member's_sign": {"agree": 5, "disagree": 0}, "on_each_pair's_order": {"agree": 7, "disagree": 0, "too_close_to_tell": 3}}, "RPBE against r²SCAN": {"on_each_member's_sign": {"agree": 5, "disagree": 0}, "on_each_pair's_order": {"agree": 7, "disagree": 0, "too_close_to_tell": 3}, "mean_difference": -0.014, "mean_absolute_difference_as_percent_of_the_mean_size": 5.6, "mean_absolute_difference_in_changes_between_members_as_percent_of_their_mean_size": 4.8}, "PBEsol against r²SCAN": {"on_each_member's_sign": {"agree": 5, "disagree": 0}, "on_each_pair's_order": {"agree": 7, "disagree": 0, "too_close_to_tell": 3}, "mean_difference": -0.01, "mean_absolute_difference_as_percent_of_the_mean_size": 6.8, "mean_absolute_difference_in_changes_between_members_as_percent_of_their_mean_size": 7.0}}}]}